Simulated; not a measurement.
{"formula": "Ba2V5O8(PO4)4", "space_group": "Cm", "property": "magnetic ground state among collinear orders", "method": {"name": "r²SCAN+U (U = 1 eV on V)", "program": "dft", "known_error": "On oxides and halides with a U in our tests, it told rightly whether a magnet has a net moment or is an antiferromagnet in 158 of 184, missed measured ordered moments by 0.3 μB on average, and gave an order to 10 of 11 that really have none. Its competing phases and elements may have used any of our builds. Put on one zero, their energies agreed within 0.13 meV per atom in nine of ten, but about one magnetic run in fifty ended in another state."}, "notes": ["The moments are spins alone, and a site's is that within a sphere whose radius is about 0.4 of its atom's shortest bond.", "A label such as V3 counts that element's sites, in the structure's order.", "This is the lowest state found from 13 collinear starts.", "A U can give moments to a compound with one d electron that really has none, as it does the metal SrVO₃, and VO₂, whose ions really pair."], "caution": "Some of these results are doubtful; see the notes after them.", "structure": {"cell": {"a": 12.336, "b": 23.038, "c": 7.667, "beta": 113.87}, "sites": [["Ba", "2a", -0.0013, 0, 0.0001], ["Ba", "2a", 0.1482, 0, 0.5806], ["Ba", "4b", 0.0461, 0.2517, 0.5362], ["V", "2a", 0.3501, 0, 0.2072], ["V", "2a", 0.6929, 0, 0.8264], ["V", "4b", 0.226, 0.1884, 0.2724], ["V", "4b", 0.2415, 0.3616, 0.3308], ["V", "4b", 0.3383, 0.1444, 0.7345], ["V", "4b", 0.3559, 0.3177, 0.7991], ["P", "4b", 0.1116, 0.1325, 0.854], ["P", "4b", 0.1183, 0.37, 0.8495], ["P", "4b", 0.4533, 0.128, 0.219], ["P", "4b", 0.472, 0.3683, 0.2219], ["O", "2a", 0.2401, 0, 0.2743], ["O", "2a", 0.2939, 0, 0.9782], ["O", "2a", 0.779, 0, 0.714], ["O", "2a", 0.7828, 0, 0.0473], ["O", "4b", 0.0007, 0.3373, 0.7607], ["O", "4b", 0.0094, 0.1785, 0.8023], ["O", "4b", 0.0212, 0.0732, 0.2969], ["O", "4b", 0.0672, 0.1798, 0.2688], ["O", "4b", 0.0655, 0.0731, 0.7813], ["O", "4b", 0.0829, 0.3507, 0.321], ["O", "4b", 0.1032, 0.4324, 0.7716], ["O", "4b", 0.1702, 0.3724, 0.0657], ["O", "4b", 0.1775, 0.1313, 0.0736], ["O", "4b", 0.1871, 0.1597, 0.757], ["O", "4b", 0.1987, 0.3351, 0.7782], ["O", "4b", 0.2104, 0.253, 0.1927], ["O", "4b", 0.2682, 0.4249, 0.4051], ["O", "4b", 0.2833, 0.194, 0.5181], ["O", "4b", 0.2941, 0.3165, 0.5463], ["O", "4b", 0.3164, 0.0819, 0.6386], ["O", "4b", 0.3619, 0.2528, 0.8708], ["O", "4b", 0.3859, 0.1719, 0.2903], ["O", "4b", 0.3878, 0.3425, 0.307], ["O", "4b", 0.4061, 0.373, -0.0004], ["O", "4b", 0.411, 0.1276, 0.0058], ["O", "4b", 0.442, 0.0664, 0.2912]], "relaxed_in": "r²SCAN+U (U = 1 eV on V)", "starting_structure": "a calculated one from the Materials Project"}, "values": {"magnetic_order": "ferromagnetic", "kind_of_order_is_decided_in_this_method": false, "net_moment_μB_per_formula_unit": 1.0, "magnetisation_T": 0.023, "site_moments_μB": {"V3": 0.16, "V5": 0.61, "O18": -0.08, "O20": -0.1}}, "ground_state": {"method": "r²SCAN+U", "program": "dft", "energy_above_hull_meV_per_atom": 12}, "notes_on_the_results": {"notes": ["The lowest orders that were compared lie within 1 meV per magnetic atom of each other, so in this method the crystal would order only below about 10 K, if at all, unless other pairs of spins couple more strongly.", "The magnetic order is undecided, since the lowest states are too close to rank with confidence. One of them has opposed spins and no net moment, and the values are for another.", "The electrons with a U may settle in several states, and this is the lowest that a search found in this cell."]}}